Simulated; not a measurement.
{"formula": "Ba3TeO6", "space_group": "Fm-3m", "property": "effective masses", "method": {"name": "r²SCAN without spin–orbit coupling or phonons, as the bare bands' conductivity masses, averaged over each edge's carriers at 300 K", "program": "The DFT code and BoltzTraP2 26.3.1", "known_error": "We have no test on bands as narrow as its holes', whose masses depend strongly on the functional, and whose real carriers often hop as small polarons, while in our tests the electrons' masses of 12 semiconductors were 8% off HSE06's."}, "notes": ["The distance to the next band is the least at one k-point, among the states within 0.1 eV of the edge.", "The remaining notes are on the crystal's structure and ground state.", "The gap in r²SCAN is typically 20 to 30% too narrow, by our tests."], "caution": "The crystal's structure or ground state is in some doubt; see the notes after the results.", "structure": {"cell": {"a": 8.836}, "sites": [["Ba", "4a", 0, 0, 0], ["Ba", "8c", 0.25, 0.25, 0.25], ["Te", "4b", 0.5, 0.5, 0.5], ["O", "24e", 0.2819, 0, 0]], "relaxed_in": "r²SCAN", "starting_structure": "a calculated one from the Open Quantum Materials Database"}, "values": {"electron_mass_mₑ": 0.42, "electron_density_of_states_mass_mₑ": 0.41, "effective_density_of_conduction_states_at_300_K_per_cm3": 6.6e+18, "conduction_bottom_at": "Γ", "distance_to_the_next_conduction_band_eV": 0.24, "hole_mass_mₑ": 3.3, "hole_density_of_states_mass_mₑ": 10, "effective_density_of_valence_states_at_300_K_per_cm3": 8.4e+20, "valence_top_at": "Γ", "distance_to_the_next_valence_band_eV": 0.0}, "ground_state": {"method": "r²SCAN", "program": "dft", "energy_above_hull_meV_per_atom": 56, "magnetic_order": "none"}, "notes_on_the_results": {"notes": ["Three bands meet at the valence top, to within 5 meV.", "The remaining notes are on the crystal's structure and ground state.", "The crystal lies 56 meV per atom above another structure of this formula, one built by analogy with a form of Sr₃TeO₆, in space group P-1."]}, "run_times": {"this_property": ["r²SCAN single point with band energies, 3 runs (10 atoms, 4×4×4 k-mesh): from 9 s (bands at 20 k-points) to 22 s (bands at 108 k-points) on 4 vCPUs (Intel Xeon), summing to 40 s.", "r²SCAN single point with band energies, 3 runs (10 atoms, 4×4×4 k-mesh): from 7 s (bands at 167 k-points) to 10 s (bands at 320 k-points) on 16 vCPUs, summing to 25 s.", "BoltzTraP2, band interpolation and Boltzmann transport (10 atoms, 6 bands, 285 irreducible k-points): 16 s on 4 vCPUs (AMD EPYC).", "Together these used 10 vCPU-minutes."]}}